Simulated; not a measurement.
{"formula": "SrRh4As12", "space_group": "Im-3", "property": "electron–phonon coupling and superconductivity", "method": {"name": "Harmonic phonons and their coupling to the electrons by linear response in r²SCAN, without spin–orbit coupling, and then the isotropic Eliashberg equations, with an assumed μ* of 0.13, the conventional value (arXiv:cond-mat/9604124), which we take at the phonons' root mean square energy", "program": "dft", "known_error": "In our tests on 39 superconductors it gave 0.3 to 5.5 times the measured transition temperature, and typically 1.3 times, on 20 its λ was typically 1.5 times the value inferred from experiment, and a few metals that hardly superconduct, or don't, got transitions of up to 12 K."}, "notes": ["The mesh of phonons stands for a supercell 15 Å wide. The electrons' smearing of 0.4 eV, with which the phonons were calculated, can hide a weak charge-density wave. For the sums over the Fermi surface, the phonons and their coupling were interpolated onto a much denser mesh.", "Our own script gets the gap at 0 K, which is Δ and not 2Δ, from the isotropic transition by Mitrović's fit, the coherence length from that gap, and the penetration depth from λ and the plasma energy, as means over directions for a crystal without defects."], "caution": "Some of these results are doubtful; see the notes after them.", "values": {"electron_phonon_coupling_lambda": 0.69, "lambda_by_the_element_that_moves": {"Sr": 0.05, "Rh": 0.16, "As": 0.48}, "three_lowest_branches_share_of_lambda_percent": 9, "most_strongly_coupled_share_of_the_zone_that_gives_half_of_lambda_percent": 48, "superconducting_temperature_K": 4.9, "superconducting_temperature_at_other_mu_star_K": {"0.10": 6.7, "0.16": 3.5}, "superconducting_temperature_anisotropic_K": 5.4, "superconducting_temperature_by_mcmillans_formula_K": 5.3, "superconducting_temperature_by_allen_and_dynes_formula_K": 5.5, "superconducting_gap_meV": 0.77, "gap_spread_percent": 50, "london_penetration_depth_nm": 120, "coherence_length_nm": 41, "sommerfeld_coefficient_with_phonon_enhancement_mJ_per_K2_per_mol_of_formula_units": 35, "states_of_both_spins_at_fermi_level_per_eV_per_atom": 0.52, "plasma_energy_eV": 2.2, "root_mean_square_fermi_speed_1e6_m_per_s": 0.26, "coupling_weighted_logarithmic_mean_phonon_energy_meV": 18, "coupling_weighted_root_mean_square_phonon_energy_meV": 20, "lambda_times_mean_square_phonon_energy_meV2": 270, "phonon_energy_below_which_half_of_lambda_lies_meV": 18, "highest_phonon_energy_meV": 33}, "structure": {"cell": {"a": 8.604}, "sites": [["Sr", "2a", 0, 0, 0], ["Rh", "8c", 0.25, 0.25, 0.25], ["As", "24g", 0, 0.1478, 0.3503]], "relaxed_in": "r²SCAN", "starting_structure": "a calculated one from the Alexandria database"}, "ground_state": {"method": "r²SCAN", "program": "dft", "energy_above_hull_meV_per_atom": 47, "magnetic_order": "none"}, "notes_on_the_results": {"notes": ["The anisotropic transition temperature is from equations that let the gap vary over the Fermi surface, and follow the density of states away from the Fermi level. At a quarter of that temperature, the middle 90% of the states at the Fermi level have gaps of 0.57 to 0.98 meV, a spread of 50% of their mean.", "With an eighth of the points on the mesh for the Fermi surface, λ comes out 1% lower, and the transition 0.2 K lower. The full mesh's density of states is within 3% of the converged one. The phonons' own mesh wasn't refined."]}, "run_times": {"this_property": ["r²SCAN single point, 2 runs (17 atoms): 10 s (3×3×3 k-mesh) and 35 s (256 k-points) on 4 vCPUs (Intel Xeon).", "r²SCAN relaxation (17 atoms, 5×5×5 k-mesh, 2 steps): 12 s on 16 vCPUs (Intel Xeon).", "r²SCAN DFPT electron–phonon coupling with its ground state, Boltzmann resistivity and Eliashberg equations (17 atoms, 4×4×4 k-mesh, 2×2×2 q-mesh, 12×12×12 fine k- and q-mesh): 11 min on 60 vCPUs (Intel Xeon).", "Together these used 11 vCPU-hours."]}}